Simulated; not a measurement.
{"formula": "NaSr2BiS4", "space_group": "Imma", "property": "orbital make-up of the electronic states", "method": {"name": "r²SCAN+rVV10, with Löwdin's projections of the states", "program": "our DFT code", "known_error": "In our tests on 61 crystals, our DFT code and VASP agreed within 0.05 eV on a centre and 1 point on a share nine times in ten, but another choice of orbitals often changes a share by 10 to 60% of itself, and typically moves a centre by 0.1 eV, or by 0.3 for an early metal's d and 0.7 for a metal's p."}, "notes": ["Our DFT code projects the states on free atoms' orbitals, made orthogonal by Löwdin's method, and our own script averages over energy, so counts and shares are approximate.", "A shell's centre is the mean energy of the middle 80% of its filled states, over all its element's atoms, and its marks are the means around their 10% and 90% points. Its count includes its share of the bonds, so a formally empty shell has one too.", "Energies are from the valence-band top, and states are counted down to −17 eV. A shell may have gaps between its marks, so its centre is a mean and needn't be a level. Weight in a distant band can pull a mark far out, and the centre too.", "The shares of the highest filled and the lowest empty state are means over any states that are degenerate with them. Those within 0.3 eV can differ, since a flatter band nearby can outweigh that state.", "The rest of the states lies in shells that aren't named, such as most elements' outer s, or in no orbital, as between the atoms. Most metals' empty p shells aren't projected on, so their neighbours' counts and shares take in part of that weight.", "The empty d shell of Sr is projected on for the shares, and not for the counts.", "The d shell of Sr is wide enough to take in part of the neighbours' states, so its weight in the filled states can be too high.", "These states are calculated without spin–orbit coupling, which would split Bi 6p.", "The remaining notes are on the crystal's structure and ground state.", "Without spin–orbit coupling, the gap in r²SCAN+rVV10 of a compound of Pb, Bi or Po can be far wider than the real one, as it is in PbTe and Bi₂Te₃.", "With spin–orbit coupling a gap in r²SCAN+rVV10 is usually too narrow, so it needn't be nearer the real one than the gap without."], "values": {"filled_shells": {"Bi 6s": {"electrons_per_atom": 2.0, "centre_eV": -9.75, "lower_mark_eV": -12.8, "upper_mark_eV": -3.1}, "Bi 6p": {"electrons_per_atom": 2.1, "centre_eV": null, "lower_mark_eV": null, "upper_mark_eV": -2.4}, "S 3p": {"electrons_per_atom": 5.2, "centre_eV": -1.42, "lower_mark_eV": -3.2, "upper_mark_eV": -0.4}}, "shares_within_0.3_eV_of_the_valence_band_top_percent": {"S 3p": 89, "Sr 4d": 5, "Bi 6s": 4, "the rest": 2}, "shares_within_0.3_eV_of_the_conduction_band_bottom_percent": {"Bi 6p": 54, "S 3p": 16, "Sr 4d": 6, "the rest": 23}, "shares_of_the_highest_filled_state_percent": {"S 3p": 98, "the rest": 2}, "shares_of_the_lowest_empty_state_percent": {"Bi 6p": 53, "S 3p": 11, "Sr 4d": 7, "the rest": 29}}, "structure": {"cell": {"a": 8.257, "b": 8.379, "c": 11.624}, "sites": [["Na", "4a", 0, 0, 0], ["Sr", "4b", 0, 0, 0.5], ["Sr", "4c", 0.25, 0.25, 0.25], ["Bi", "4d", 0.25, 0.25, 0.75], ["S", "8h", 0, 0.0108, 0.7534], ["S", "8i", 0.2514, 0.25, 0.5063]], "relaxed_in": "r²SCAN+rVV10", "starting_structure": "a calculated one from the Alexandria database"}, "ground_state": {"method": "r²SCAN+rVV10", "program": "our DFT code", "energy_above_hull_meV_per_atom": 46, "magnetic_order": "none"}, "notes_on_the_results": {"notes": ["Part of Bi 6p lies far down, among the s bands, which pull its lower mark down to −11.3 eV, and can pull its centre too, which comes out at −3.90 eV, so neither is given as a value."]}, "run_times": {"this_property": ["Our DFT code, r²SCAN+rVV10 single point with density of states, 2 runs (16 atoms, 4×4×4 k-mesh, 9×9×9 k-mesh for the density of states): 28 to 41 s each on 16 vCPUs (Intel Xeon).", "Of these, the runs added for the analysis of the shells (methods run: r²SCAN+rVV10) used 7.5 vCPU-minutes.", "Of these, the runs added for the analysis of the band edges (methods run: r²SCAN+rVV10) used 11 vCPU-minutes.", "A calculation may also rest on runs that weren't added for it."]}}